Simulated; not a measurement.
{"step": "AlHCl2* → AlHCl* + Cl*", "face": "W(110)", "about": "Part of a network of reactions for the thermal atomic layer deposition of W on itself. The slab was cut from the crystal at rev-vdW-DF2's lattice (a = 3.172 Å), and is 6.7 Å thick, with its lowest 50% of atoms held. In rev-vdW-DF2's tests of this slab with Cl, CO and an adatom, a finer k-mesh than the energies' moved an energy of adsorption by up to 0.04 eV (2.1%), a wider cell (where the site was the same) by 0.010 eV (0.5%), and more held layers by 0.02 eV (0.8%), where the percentages are of those energies' mean size.", "method": "Plane-wave PAW DFT in our DFT code. rev-vdW-DF2 made the structures and vibrations, from starts that learned potentials proposed, and r²SCAN+rVV10, optB88-vdW and RPBE are single points on those structures. optB88-vdW is close kin to rev-vdW-DF2, so their agreement shows little, and RPBE has no dispersion, so it binds large fragments too weakly. A star marks what is adsorbed. Each fragment is alone in its cell on a clean face, where a film that grows is crowded and rough. Energies are electronic, with no zero-point energy unless they say so. The slab is W64, with its lowest 32 atoms held, in a cell of 1.14 nm² by 25 Å, with a dipole correction. Its k-mesh is 3×3 for structures and 3×3 for energies, which are extrapolated from a Gaussian smearing of 0.2 eV. Each energy had a search for lower electronic states. rev-vdW-DF2's also tested for a magnet, and the other methods have spin only where it found one. Wavenumbers are with the slab held still, so by the reduced mass the stretch of a bond to one of its atoms is too low, by up to about half where that atom is much the lighter. Reactants and products are each at their lowest found, and apart, from runs that aren't among those timed here. Free molecules and solids were relaxed in rev-vdW-DF2 too, in cells and meshes of their own, and each method has one cutoff for them and the slab. Atoms count as bonded within 1.22 times the sum of their covalent radii plus 0.1 Å, and hollows of different stacking aren't told apart.", "search": "The learned potential PET-MAD began 18 scans and 40 guesses with the bonds half made, and refined the lowest, which it also tried at 24 other places. Another learned potential climbed from 32 copies of the lowest tops. DFT tried 4 of the lowest paths, and a lower one may exist. Moves between sites and conformers are taken to be faster than the step. One calculator jumped between all these structures, which is the likely cause of any warning on its trajectory's energy.", "known_errors": ["Against 15 barriers of small molecules on Ru, Rh, Ir and NiAl, derived from measurements (three are those of functionals that match molecular beams, one of them RPBE), the mean absolute error was 0.41 eV (46% of the mean size) in rev-vdW-DF2, 0.50 (55%) in r²SCAN+rVV10, 0.35 (39%) in optB88-vdW and 0.16 (18%) in RPBE. On average rev-vdW-DF2 put the 7 from the gas 0.56 eV (77%) too low, the 5 splittings on the surface 0.29 eV (31%) too low and the 3 recombinations 0.28 eV (22%) too high. In rev-vdW-DF2, 29 differences between them of over 0.2 eV (0.87 on average) were 58% off, and 86% had the right sign. So rev-vdW-DF2 missed our pass mark (0.2 eV and 25%, with differences under 50% off and 85% right in sign). RPBE met it. Trends between faces are barely tested. No measured case had a halogen, a precursor or a large ligand, or was on Mo or a silicide.", "In all 26 whole reactions that were checked against tabulated enthalpies (of metal halides, carbonyls and RuO₄), all four methods put the way from the gaseous precursor to the film too far uphill, by a mean 1.6 to 1.9 eV a molecule (47% to 57% of the mean size). Their spread doesn't show this error, and how it's shared among the steps is unknown.", "A random 162 steps were searched again on PET-MAD alone, about three times as hard and from another seed. In rev-vdW-DF2 its top was over 0.1 eV lower (about 14% of a typical barrier) in 24, and that much higher in 11. Only 10 of the lower ones were converged saddles that lead to the products, and those were at most 0.5 eV lower.", "As a test of the program alone, VASP made r²SCAN+rVV10 single points on the same structures for 1099 steps of smaller fragments without spin. Its barriers differed from our DFT code's by a mean 0.004 eV (0.6% of their mean size), and by at most 0.03."], "outcome": "The top is a saddle that was converged on DFT's forces, with a negative curvature along its mode. DFT relaxations from its two sides gave the structures before and after it. Those could stop at 0.05 eV/Å, so either may be a shelf and no true minimum.", "top_above_the_reactants_eV": {"rev-vdW-DF2": 0.01, "r²SCAN+rVV10": 0.01, "optB88-vdW": 0.02, "RPBE": 0.03, "range": "0.02 eV, of values near zero (0.01 eV without RPBE)"}, "top_above_the_free_molecule_eV": {"rev-vdW-DF2": -2.96, "r²SCAN+rVV10": -3.37, "optB88-vdW": -2.85, "RPBE": -2.11, "range": "1.26 eV, 45% of their mean size (0.52 eV without RPBE)", "signs": "agree"}, "reaction_energy_eV": {"rev-vdW-DF2": -0.35, "r²SCAN+rVV10": -0.42, "optB88-vdW": -0.31, "RPBE": -0.36, "range": "0.11 eV, 31% of their mean size (0.11 eV without RPBE)", "signs": "agree"}, "rates": {"about": "By transition-state theory, at kT/h over the highest in free energy of the top and the two sides, with no tunnelling, diffusion or count of equivalent paths. Where two fragments meet, a constant is per site, and is to be multiplied by both coverages. The adsorbate's atoms vibrate harmonically on a rigid slab, with imaginary modes and those under 50 cm⁻¹ raised to that, which understates the entropy of what is loosely bound.", "°C": [200, 300, 400], "forward": {"rev-vdW-DF2_zero_point_change_to_the_top_eV": -0.01, "rev-vdW-DF2_prefactor_over_the_top_at_300_°C_per_s": "2.9e+12", "log10_rate_constant_per_s": {"rev-vdW-DF2": [12.5, 12.5, 12.5], "r²SCAN+rVV10": [12.5, 12.5, 12.5], "optB88-vdW": [12.3, 12.4, 12.4], "RPBE": [12.3, 12.3, 12.4], "range": [0.2, 0.2, 0.1], "range_without_RPBE": [0.2, 0.1, 0.1]}}, "backward": {"rev-vdW-DF2_zero_point_change_to_the_top_eV": -0.01, "rev-vdW-DF2_prefactor_over_the_top_at_300_°C_per_s": "2.9e+12", "log10_rate_constant_per_s": {"rev-vdW-DF2": [8.7, 9.4, 9.8], "r²SCAN+rVV10": [8.0, 8.8, 9.3], "optB88-vdW": [9.0, 9.6, 10.0], "RPBE": [8.4, 9.1, 9.6], "range": [1.0, 0.8, 0.7], "range_without_RPBE": [1.0, 0.8, 0.7]}}, "from_the_gas": {"about": "Of an ideal gas that is trapped at every collision, and then either leaves or takes this step, on 15 sites a nm².", "collisions_per_site_and_s_at_10_Pa": [8100.0, 7400.0, 6800.0], "log10_chance_per_collision": {"rev-vdW-DF2": [0.0, 0.0, 0.0], "r²SCAN+rVV10": [0.0, 0.0, 0.0], "optB88-vdW": [0.0, 0.0, 0.0], "RPBE": [0.0, 0.0, 0.0], "range": [0.0, 0.0, 0.0], "range_without_RPBE": [0.0, 0.0, 0.0]}}}, "in_rev-vdW-DF2": {"apart": {"AlHCl2*": "Al to 3 W; Cl to 2 W; H to 1 W", "AlHCl*": "Al to 4 W; H to 1 W", "Cl*": "Cl to 3 W"}, "along_the_path": {"before": {"eV_against_the_top_on_the_structures_mesh": -0.01, "parting_Al1–Cl3_Å": 2.47, "bonded": "Al to 3 W; Cl to 2 W; H to 1 W"}, "top": {"eV_against_the_top_on_the_structures_mesh": 0.0, "parting_Al1–Cl3_Å": 2.65, "bonded": "Al to 3 W; Cl to 2 W; H to 1 W"}, "after": {"eV_against_the_top_on_the_structures_mesh": -0.1, "parting_Al1–Cl3_Å": 3.33, "bonded": "Al to 3 W; Cl to 3 W; H to 1 W"}}, "at_the_top": {"bonds_to_the_slab_Å": {"Al1–W(s)": [2.66, 2.67, 2.98], "Cl3–W(s)": [2.56, 2.61], "H4–W(s)": [1.84]}, "own_bonds_Å": {"Al1–Cl2": 2.11, "Al1–Cl3": 2.65, "Al1–H4": 1.8}, "bader_charge_e": -0.46, "bader_charges_e": {"Al1": 1.6, "Cl2": -0.8, "Cl3": -0.66, "H4": -0.6}, "work_function_eV": {"clean": 5.02, "with_it": 5.27}, "d_band_centre_of_the_bonded_atoms_when_clean_eV": 0.0, "largest_move_of_a_slab_atom_Å": 0.06, "wavenumbers_cm-1": "66i 49 63 101 129 175 196 236 455 548 1048 1513", "structure_Å": "Al1 0.00 0.00 2.21; Cl2 0.28 -0.20 4.29; Cl3 -2.65 -0.05 2.14; H4 -0.23 1.74 1.83; W(s) -1.68 -1.15 0.05; W(s) 1.03 -1.13 0.02; W(s) 0.14 1.52 0.04; W(s) -2.68 1.49 0.03"}}, "notes": ["No barrier was sought between the gas and its adsorbed state."], "run_times": ["a search for a fragment's poses with the learned potential PET-MAD (68 atoms): 324 s on 16 vCPUs (AMD EPYC).", "a search for a step's saddles with the learned potential PET-MAD (68 atoms): 505 s on 16 vCPUs (Intel Xeon).", "rev-vdW-DF2 search for a saddle and its ends in our DFT code, with the learned potential PET-MAD choosing the steps, 2 runs (68 atoms): 665 to 2,454 s each on 16 vCPUs (Intel Xeon).", "rev-vdW-DF2 relaxation of a slab in our DFT code (64 atoms): 78 s on 16 vCPUs (Intel Xeon).", "rev-vdW-DF2 single point on a slab in our DFT code, with a search for lower electronic states, 3 runs (64 to 68 atoms): 122 to 322 s each on 16 vCPUs (AMD EPYC, Intel Xeon).", "r²SCAN+rVV10 single point on a slab in our DFT code, with a search for lower electronic states, 2 runs (64 to 68 atoms): 151 to 577 s each on 16 vCPUs (AMD EPYC, Intel Xeon).", "optB88-vdW single point on a slab in our DFT code, with a search for lower electronic states, 2 runs (64 to 68 atoms): 45 to 59 s each on 16 vCPUs (AMD EPYC).", "RPBE single point on a slab in our DFT code, with a search for lower electronic states, 2 runs (64 to 68 atoms): 29 to 142 s each on 16 vCPUs (AMD EPYC, Intel Xeon).", "searches for saddles and their ends with a learned potential, and not DFT (68 atoms): 19 s on one shared H100.", "rev-vdW-DF2 force constants of an adsorbate by finite differences in our DFT code (68 atoms): 1,804 s on 16 vCPUs (Intel Xeon)."]}